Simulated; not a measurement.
{"formula": "Hg3ZnS4", "space_group": "P-43m", "property": "effective masses", "method": {"name": "r²SCAN+rVV10 without spin–orbit coupling or phonons, as the bare bands' conductivity masses, averaged over each edge's carriers at 300 K", "program": "The DFT code and BoltzTraP2 26.3.1"}, "notes": ["The distance to the next band is the least at one k-point, among the states within 0.1 eV of the edge.", "A density-of-states mass gives the effective density of states at 300 K, and can lie under the conductivity mass where a band isn't parabolic.", "The remaining notes are on the crystal's structure and ground state.", "The ground state's two gaps alone don't show whether spin–orbit coupling has inverted the bands."], "caution": "Some of these results are doubtful; see the notes after them.", "structure": {"cell": {"a": 5.757}, "sites": [["Hg", "3c", 0, 0.5, 0.5], ["Zn", "1a", 0, 0, 0], ["S", "4e", 0.2343, 0.2343, 0.2343]], "relaxed_in": "r²SCAN+rVV10", "starting_structure": "a calculated one from the Alexandria database"}, "values": {"electron_mass_mₑ": 0.065, "electron_density_of_states_mass_mₑ": 0.057, "effective_density_of_conduction_states_at_300_K_per_cm3": 3.4e+17, "conduction_bottom_at": "Γ", "distance_to_the_next_conduction_band_eV": 2.72, "hole_mass_mₑ": 0.86, "hole_density_of_states_mass_mₑ": 2.5, "effective_density_of_valence_states_at_300_K_per_cm3": 9.6e+19, "valence_top_at": "Γ", "distance_to_the_next_valence_band_eV": 0.0}, "ground_state": {"method": "r²SCAN+rVV10", "program": "dft", "energy_above_hull_meV_per_atom": 42, "magnetic_order": "none"}, "notes_on_the_results": {"notes": ["Three bands meet at the valence top.", "The gap of these bands, 0.40 eV, is well under HSE06's with spin–orbit coupling, 1.04, so a light band's mass is probably too light.", "The remaining notes are on the crystal's structure and ground state.", "In r²SCAN+rVV10, a gap as narrow as this crystal's is often half the real one, or less."], "on_the_method": {"known_error": "These bands' gap is far from HSE06's, which our tests don't cover, and a light band's mass can then be off by a factor of two or more."}}, "run_times": {"this_property": ["r²SCAN+rVV10 single point with band energies, 3 runs (8 atoms, 128 k-points): from 9 s (bands at 20 k-points) to 17 s (bands at 70 k-points) on 4 vCPUs (AMD EPYC), summing to 42 s.", "r²SCAN+rVV10 single point with band energies, 3 runs (8 atoms, 128 k-points): from 4 s (bands at 152 k-points) to 11 s (bands at 320 k-points) on 16 vCPUs (AMD EPYC), summing to 23 s.", "BoltzTraP2, band interpolation and Boltzmann transport (8 atoms, 4 bands, 307 irreducible k-points): 10 s on 4 vCPUs (Intel Xeon).", "Together these used 9.6 vCPU-minutes."]}}